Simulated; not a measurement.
{"formula": "Na2MgCdCl6", "space_group": "R3", "property": "orbital make-up of the electronic states", "method": {"name": "r²SCAN, with Löwdin's projections of the states", "program": "our DFT code", "known_error": "In our tests on 61 crystals, our DFT code and VASP agreed within 0.05 eV on a centre and 1 point on a share nine times in ten, but another choice of orbitals often changes a share by 10 to 60% of itself, and typically moves a centre by 0.1 eV, or by 0.3 for an early metal's d and 0.7 for a metal's p."}, "notes": ["Our DFT code projects the states on free atoms' orbitals, made orthogonal by Löwdin's method, and our own script averages over energy, so counts and shares are approximate.", "A shell's centre is the mean energy of the middle 80% of its filled states, over all its element's atoms, and its marks are the means around their 10% and 90% points. Its count includes its share of the bonds, so a formally empty shell has one too.", "In our tests against measurement (in arXiv:1505.05245 and arXiv:2007.11150), r²SCAN put the d states of Zn and Cd 1.6 to 3.2 eV too high.", "Energies are from the valence-band top, and states are counted down to −17 eV. A shell may have gaps between its marks, so its centre is a mean and needn't be a level. Weight in a distant band can pull a mark far out, and the centre too.", "The shares of the highest filled and the lowest empty state are means over any states that are degenerate with them. Those within 0.3 eV can differ, since a flatter band nearby can outweigh that state.", "The remaining notes are on the crystal's structure and ground state.", "The gap of a halide in r²SCAN is typically 25 to 35% too narrow, by our tests."], "caution": "Some of these results are doubtful; see the notes after them.", "values": {"filled_shells": {"Cd 4d": {"electrons_per_atom": 10.0, "centre_eV": -6.36, "lower_mark_eV": -6.5, "upper_mark_eV": -6.0}, "Cl 3p": {"electrons_per_atom": 5.7, "centre_eV": -1.08, "lower_mark_eV": -2.6, "upper_mark_eV": -0.2}}, "shares_within_0.3_eV_of_the_valence_band_top_percent": {"Cl 3p": 98, "Cd 4d": 2, "the rest": 1}, "shares_within_0.3_eV_of_the_conduction_band_bottom_percent": {"Cl 3p": 14, "the rest": 86}, "shares_of_the_highest_filled_state_percent": {"Cl 3p": 98, "Cd 4d": 2}, "shares_of_the_lowest_empty_state_percent": {"Cl 3p": 10, "the rest": 90}}, "structure": {"cell": {"a": 6.752, "c": 17.767}, "sites": [["Na", "3a", 0, 0, 0], ["Na", "3a", 0, 0, 0.497], ["Mg", "3a", 0, 0, 0.7009], ["Cd", "3a", 0, 0, 0.2028], ["Cl", "9b", 0.0461, 0.7115, 0.7748], ["Cl", "9b", 0.0534, 0.3538, 0.2782]], "relaxed_in": "r²SCAN", "starting_structure": "a calculated one from the Alexandria database"}, "ground_state": {"method": "r²SCAN", "program": "our DFT code", "energy_above_hull_meV_per_atom": 25, "magnetic_order": "none"}, "notes_on_the_results": {"notes": ["The rest of the states lies in shells that aren't named, such as most elements' outer s, or in no orbital, as between the atoms. At the conduction-band bottom it is so large that the named shells are a poor description. Most metals' empty p shells aren't projected on, so their neighbours' counts and shares take in part of that weight."]}, "run_times": {"this_property": ["Our DFT code, r²SCAN single point with density of states (10 atoms, 5×5×5 k-mesh, 10×10×10 k-mesh for the density of states): 37 s on 16 vCPUs (Intel Xeon)."]}}